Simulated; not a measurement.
{"formula": "Li7SbAs4", "space_group": "C2/c", "property": "electric field gradients and quadrupole couplings", "method": {"name": "r²SCAN", "program": "dft", "known_error": "In our tests on 74 crystals, 83 quadrupole couplings of various elements lay typically 10% from the measured ones, and within 25% four times in five, though small ones can be far off."}, "notes": ["The gradients are for atoms at rest. Vzz is the tensor's principal value of largest size. A coupling is the size of eQVzz/h, for the isotope's tabulated quadrupole moment Q (Stone, IAEA, INDC(NDS)-0833, 2021). A site's number counts its element's sites in the structure's order.", "Spin–orbit coupling is left out, which can move the gradients at and beside Sb. In our tests it moved some heavy elements' by next to nothing, and Bi's in Bi₂Se₃ by over half."], "caution": "The crystal's structure or ground state is in some doubt; see the notes after the results.", "values": {"sites": {"Li1": {"Vzz_1e21_V_per_m2": 0.066, "asymmetry": 0.11, "isotope": "7Li", "quadrupole_coupling_size_MHz": 0.063, "highest_NQR_line_MHz": 0.032}, "Li2": {"Vzz_1e21_V_per_m2": -0.04, "asymmetry": 0.06, "isotope": "7Li", "quadrupole_coupling_size_MHz": 0.039, "highest_NQR_line_MHz": 0.019}, "Li3": {"Vzz_1e21_V_per_m2": 0.146, "asymmetry": 0.14, "isotope": "7Li", "quadrupole_coupling_size_MHz": 0.141, "highest_NQR_line_MHz": 0.071}, "Li4": {"Vzz_1e21_V_per_m2": 0.143, "asymmetry": 0.21, "isotope": "7Li", "quadrupole_coupling_size_MHz": 0.138, "highest_NQR_line_MHz": 0.069}, "Sb": {"Vzz_1e21_V_per_m2": 0.82, "asymmetry": 0.19, "isotope": "121Sb", "quadrupole_coupling_size_MHz": 10.8, "highest_NQR_line_MHz": 3.22}, "As1": {"Vzz_1e21_V_per_m2": 29.8, "asymmetry": 0.12, "Vzz_axis": "along its bonds to Li and Sb", "isotope": "75As", "quadrupole_coupling_size_MHz": 224, "highest_NQR_line_MHz": 112}, "As2": {"Vzz_1e21_V_per_m2": 29.2, "asymmetry": 0.02, "Vzz_axis": "along its bonds to Li and Sb", "isotope": "75As", "quadrupole_coupling_size_MHz": 220, "highest_NQR_line_MHz": 110}}}, "structure": {"cell": {"a": 13.671, "b": 6.175, "c": 12.292, "beta": 116.49}, "sites": [["Li", "4e", 0, 0.2406, 0.25], ["Li", "8f", -0.0001, 0.2493, 0.0092], ["Li", "8f", 0.2419, 0.2482, 0.364], ["Li", "8f", 0.245, 0.2497, 0.1155], ["Sb", "4e", 0, 0.7407, 0.25], ["As", "8f", 0.1233, 0.4971, 0.9333], ["As", "8f", 0.1255, 0.0222, 0.6909]], "relaxed_in": "r²SCAN", "starting_structure": "a guess, made by putting other elements into another crystal's structure, and relaxing or resizing it with learned potentials"}, "ground_state": {"method": "r²SCAN", "program": "dft", "energy_above_hull_meV_per_atom": 0, "magnetic_order": "none"}, "notes_on_the_results": {"notes": ["By Löwdin's projections, As1's p orbital along the axis of Vzz holds 1.09 electrons, and the two across it 1.69 each on average; As2's p orbital along the axis of Vzz holds 1.10 electrons, and the two across it 1.69 each on average. These counts move charge from anions to cations, so they compare only between sites with like neighbours, and to about 0.03 electron. In our tests such counts followed large changes of a gradient, but not always those of about 10%.", "The remaining notes are on the crystal's structure and ground state.", "Without spin–orbit coupling, a narrow gap in r²SCAN of a compound of Sb, Te, Hg or Tl can be too wide as well as too narrow."]}, "run_times": {"this_property": ["r²SCAN single point with electric field gradients (24 atoms, 98 k-points): 36 s on 16 vCPUs (Intel Xeon).", "r²SCAN single point (24 atoms, 98 k-points): 23 s on 16 vCPUs (Intel Xeon).", "Together these used 16 vCPU-minutes."]}}